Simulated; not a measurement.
{"formula": "ZnS2O6·6H2O", "space_group": "P-1", "property": "electric field gradients and quadrupole couplings", "method": {"name": "r²SCAN+rVV10", "program": "dft", "known_error": "In our tests on 74 crystals, 83 quadrupole couplings of various elements lay typically 10% from the measured ones, and within 25% four times in five, though small ones can be far off."}, "notes": ["The gradients are for atoms at rest. Vzz is the tensor's principal value of largest size. A coupling is the size of eQVzz/h, for the isotope's tabulated quadrupole moment Q (Stone, IAEA, INDC(NDS)-0833, 2021). A site's number counts its element's sites in the structure's order.", "Our tests had no ²H. Where water or a CH₃, NH₃ or NH₄ group turns, a measured coupling is an average, and can be far smaller.", "The remaining notes are on the crystal's structure and ground state.", "In a crystal of molecules, the gap in r²SCAN+rVV10 was typically 35 to 45% narrower than by G₀W₀ in our tests."], "structure": {"cell": {"a": 6.299, "b": 6.761, "c": 6.663, "alpha": 101.69, "beta": 94.69, "gamma": 95.03}, "sites": [["Zn", "1a", 0, 0, 0], ["H", "2i", 0.075, 0.4121, 0.1732], ["H", "2i", 0.1919, 0.8467, 0.301], ["H", "2i", 0.1709, 0.6652, 0.8417], ["H", "2i", 0.193, 0.0797, 0.3963], ["H", "2i", 0.2977, 0.1402, 0.8044], ["H", "2i", 0.4017, 0.156, 0.0277], ["S", "2i", 0.5057, 0.5461, 0.3547], ["O", "2i", 0.0354, 0.6956, 0.8953], ["O", "2i", 0.123, 0.9679, 0.2899], ["O", "2i", 0.2919, 0.6023, 0.3065], ["O", "2i", 0.3031, 0.0695, 0.9183], ["O", "2i", 0.3248, 0.285, 0.6048], ["O", "2i", 0.4421, 0.6333, 0.7871]], "relaxed_in": "r²SCAN+rVV10", "starting_structure": "a calculated one from the Materials Project"}, "values": {"sites": {"Zn": {"Vzz_1e21_V_per_m2": -1.01, "asymmetry": 0.43, "Vzz_axis": "towards a neighbouring O", "isotope": "67Zn", "quadrupole_coupling_size_MHz": 2.97, "highest_NQR_line_MHz": 0.861}, "H1": {"Vzz_1e21_V_per_m2": 3.71, "asymmetry": 0.14, "isotope": "2H", "quadrupole_coupling_size_MHz": 0.257, "highest_NQR_line_MHz": 0.201}, "H2": {"Vzz_1e21_V_per_m2": 3.73, "asymmetry": 0.13, "isotope": "2H", "quadrupole_coupling_size_MHz": 0.258, "highest_NQR_line_MHz": 0.202}, "H3": {"Vzz_1e21_V_per_m2": 3.66, "asymmetry": 0.14, "isotope": "2H", "quadrupole_coupling_size_MHz": 0.253, "highest_NQR_line_MHz": 0.199}, "H4": {"Vzz_1e21_V_per_m2": 3.83, "asymmetry": 0.13, "isotope": "2H", "quadrupole_coupling_size_MHz": 0.265, "highest_NQR_line_MHz": 0.207}, "H5": {"Vzz_1e21_V_per_m2": 3.67, "asymmetry": 0.12, "isotope": "2H", "quadrupole_coupling_size_MHz": 0.254, "highest_NQR_line_MHz": 0.198}, "H6": {"Vzz_1e21_V_per_m2": 3.7, "asymmetry": 0.12, "isotope": "2H", "quadrupole_coupling_size_MHz": 0.256, "highest_NQR_line_MHz": 0.2}, "S": {"Vzz_1e21_V_per_m2": -0.64, "asymmetry": 0.34, "isotope": "33S", "quadrupole_coupling_size_MHz": 1.08, "highest_NQR_line_MHz": 0.548}, "O1": {"Vzz_1e21_V_per_m2": -14.8, "asymmetry": 0.64, "isotope": "17O", "quadrupole_coupling_size_MHz": 9.18, "highest_NQR_line_MHz": 2.58}, "O2": {"Vzz_1e21_V_per_m2": -14.8, "asymmetry": 0.66, "isotope": "17O", "quadrupole_coupling_size_MHz": 9.16, "highest_NQR_line_MHz": 2.56}, "O3": {"Vzz_1e21_V_per_m2": 12.3, "asymmetry": 0.17, "isotope": "17O", "quadrupole_coupling_size_MHz": 7.6, "highest_NQR_line_MHz": 2.27}, "O4": {"Vzz_1e21_V_per_m2": -13.4, "asymmetry": 0.75, "isotope": "17O", "quadrupole_coupling_size_MHz": 8.32, "highest_NQR_line_MHz": 2.29}, "O5": {"Vzz_1e21_V_per_m2": 12.4, "asymmetry": 0.36, "isotope": "17O", "quadrupole_coupling_size_MHz": 7.68, "highest_NQR_line_MHz": 2.25}, "O6": {"Vzz_1e21_V_per_m2": 12.3, "asymmetry": 0.16, "isotope": "17O", "quadrupole_coupling_size_MHz": 7.59, "highest_NQR_line_MHz": 2.27}}}, "ground_state": {"method": "r²SCAN+rVV10", "program": "dft", "energy_above_hull_meV_per_atom": 34, "magnetic_order": "none"}, "run_times": {"this_property": ["r²SCAN+rVV10 single point with electric field gradients (27 atoms, 144 k-points): 14 s on 16 vCPUs (Intel Xeon)."]}}